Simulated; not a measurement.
{"formula": "Ba2ZnSb2", "space_group": "Ibam", "property": "point defect", "of": {"defect": "Ba vacancy"}, "method": {"name": "r²SCAN+rVV10 supercell at one k-point, searched from several starting structures in PBEsol, corrected for its size, and set against HSE06's band edges", "program": "VASP 6.6.1, with our DFT code for the band edges and the permittivity, and pydefect 0.10.1 for the correction", "known_error": "This sort of defect wasn't checked systematically, but donors' levels deeper than 0.1 eV were 0.4 eV from measured ones on average, and anion vacancies' 0.6 eV; formation energies were 0.5 eV off for Schottky and Frenkel pairs, nearly all in halides, and a like calculation of neutral oxygen vacancies was 0.8 eV off."}, "notes": ["Charges from +2 to −2 were calculated, in a supercell of 50 atoms whose images lie 13.1 Å apart. There, at one mean-value k-point, away from Γ, VASP relaxed 25 defect structures with PBEsol, and then, with r²SCAN+rVV10, the best at each charge that the defect held. A relaxation stops, often at its first step in the second functional, once it is predicted to gain under 4 meV more in the first or 8 meV in the second, and that gain is counted. One that runs out of steps may have up to 50 meV left. The size correction (after Kumagai and Oba) uses a static permittivity of 16 to 23 by axis.", "At a charge of 0 or above, the vacancy's holes can bond the anions around it in many ways. So further starting structures brought those anions together, or moved one towards the empty site. The most promising new structures, if any, were also relaxed in r²SCAN+rVV10, and count where it finds them clearly lower. A still lower one isn't ruled out.", "Only the nearest neighbours are listed, so longer bonds may be left out.", "The remaining notes are on the crystal's structure and ground state.", "Without spin–orbit coupling, a narrow gap in r²SCAN+rVV10 of a compound of Sb, Te, Hg or Tl can be too wide as well as too narrow.", "With spin–orbit coupling a gap in r²SCAN+rVV10 is usually too narrow, so it needn't be nearer the real one than the gap without."], "caution": "Some of these results are doubtful; see the notes after them.", "values": {"host_band_gap_eV": 0.8, "stable_charges": [0, -1, -2], "transition_levels": [{"charges": "0/-1", "above_valence_band_eV": 0.02, "below_conduction_band_eV": 0.78, "kind": "shallow acceptor"}, {"charges": "-1/-2", "above_valence_band_eV": 0.07, "below_conduction_band_eV": 0.72, "kind": "shallow acceptor"}], "formation_energy_with_fermi_level_at_valence_band_top_eV": {"0": 1.94, "-1": 1.96, "-2": 2.04}, "formation_energy_with_fermi_level_in_mid_gap_eV": 1.24, "growth_for_these_energies": {"favours_the_defect": "most", "chemical_potentials_from_elements_at_0_K_eV": {"Ba": -2.34}, "in_equilibrium_with": ["solid BaZn₂Sb₂ from the Materials Project", "solid Ba₂Sb₃ from the Materials Project"]}, "opposite_growth": {"chemical_potentials_from_elements_at_0_K_eV": {"Ba": -1.35}, "in_equilibrium_with": ["solid Ba₅Sb₄ from the Materials Project", "solid BaZn₁₃ from the Materials Project"], "adds_to_formation_energy_eV": 0.99}}, "structure": {"cell": {"a": 7.197, "b": 14.161, "c": 6.966}, "sites": [["Ba", "8j", 0.2038, 0.3632, 0], ["Zn", "4a", 0, 0, 0.25], ["Sb", "8j", 0.2054, 0.1104, 0]], "relaxed_in": "r²SCAN+rVV10", "starting_structure": "a measured one from the Crystallography Open Database"}, "ground_state": {"method": "r²SCAN+rVV10", "program": "our DFT code", "energy_above_hull_meV_per_atom": 0, "magnetic_order": "none"}, "notes_on_the_results": {"notes": ["Aligned by the mean electrostatic potential, HSE06's valence-band top lies 0.15 eV below r²SCAN+rVV10's, and its conduction-band bottom 0.16 eV above r²SCAN+rVV10's, whose gap is 0.48 eV with the supercell's settings. These values leave out spin–orbit coupling, which narrows the ground state's gap by 0.20 eV. Unless it is said below, a deep level stays put while those edges move, so its depth changes by that edge's shift.", "The level (0/−1) is shallow: no deeper state of its hole was found by a search that began in PBEsol, and a hydrogen-like model with a calculated band mass of 0.47 free-electron masses binds it by roughly 0.019 eV. The level (−1/−2) is shallow: no deeper state of its hole was found by a search that began in PBEsol, and a hydrogen-like model with a calculated band mass of 0.47 free-electron masses binds it by roughly 0.075 eV.", "At a charge of −2, its 2 nearest Zn (at first 3.37 Å away) move about 0.7 Å inwards, and its 6 nearest Sb (at first 3.56 to 3.63 Å away) move about 0.05 Å outwards.", "At a charge of 0 it or the atoms near it can rearrange, but the best such structure that was found misses being stable by 0.34 eV where it comes nearest: one Sb atom nearby moves 2.6 Å towards the site, and then has 2 Zn at 2.67 to 2.84 Å, 1 Sb at 3.06 Å and 3 Ba at 3.63 to 3.71 Å.", "With the Fermi level at the valence-band top, the formation energy is 2.73 eV at a charge of +2 and 2.98 eV at +1. By these runs those charges are never stable, and in a larger cell the defect may not keep them."]}, "run_times": {"this_property": ["Our DFT code, r²SCAN single point, 2 runs (10 atoms): 12 s (32 k-points) and 15 s (128 k-points) on 4 vCPUs (AMD EPYC).", "Our DFT code, r²SCAN single point with band energies (10 atoms, 72 k-points, bands at 80 k-points): 10 s on 16 vCPUs (AMD EPYC).", "Our DFT code, r²SCAN single point with band energies, 2 runs (10 atoms): 9 s (48 k-points, bands at 4 k-points) and 18 s (72 k-points, bands at 22 k-points) on 4 vCPUs.", "Our DFT code, HSE06 single point with band energies (10 atoms, 48 k-points, bands at 2 k-points): 3.6 min on 16 vCPUs (AMD EPYC).", "Our DFT code, r²SCAN DFPT Γ-point phonons, permittivity and Born charges with their ground state (10 atoms, 128 k-points, further k-points of its own for the field's response): 8.3 min on 4 vCPUs (Intel Xeon 6975P-C).", "pydefect, finite-size charge corrections, 18 runs: 2 to 4 s each on 4 vCPUs (AMD EPYC), summing to 44 s.", "Its runs, timed or not, include those on the perfect crystal, and any on an element, but not those behind its hull of competing phases."]}}